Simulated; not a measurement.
{"formula": "Rb2S", "space_group": "Fm-3m", "property": "relaxed structure and ground state", "method": {"name": "HSEsol", "program": "dft", "in_general": "The crystal is relaxed with density functional theory in a plane-wave PAW code, using HSEsol, a hybrid of PBEsol with a quarter of exact exchange at short range, with spin. DFT starts from a learned potential's guess (PET-MAD or PET-OMat) where that lies near the starting structure, and from the starting structure too where the guess goes far. A few collinear magnetic orders are tried wherever a moment survives, and the relaxation keeps the starting symmetry unless such an order lowers it. All this is at 0 K, for perfectly ordered crystals, without zero-point energy, spin–orbit coupling, a Hubbard U or long-range dispersion forces. Here r²SCAN relaxes each crystal first and searches its magnetic orders. HSEsol then relaxes it again on a coarser k-mesh, and its energy is corrected to the usual mesh by the change that r²SCAN shows between the two. In HSE06, where we tested it, that leaves an error of about 2 meV per atom in an insulator, and up to 20 in a metal. Where both functionals give a crystal no moments and a gap of over 0.15 eV, and r²SCAN shows that the coarser mesh displaces its structure, that is corrected in the same way.", "caveats": ["HSEsol keeps HSE06's screening length, which HSE06's authors chose partly by its agreement with 13 solids' measured band gaps, and this crystal may have been among them."]}, "values": {"volume_Å3_per_atom": 37.53, "density_g_per_cm3": 2.99, "formation_energy_eV_per_atom": -1.116, "band_gap_eV": 2.93, "least_direct_gap_eV": 3.37, "magnetic_order": "none"}, "structure": {"cell": {"a": 7.665}, "sites": [["Rb", "8c", 0.25, 0.25, 0.25], ["S", "4a", 0, 0, 0]], "relaxed_in": "HSEsol", "starting_structure": "a measured one from the Crystallography Open Database", "before_relaxation": {"space_group": "Fm-3m", "cell": {"a": 7.65}, "sites": [["Rb", "8c", 0.25, 0.25, 0.25], ["S", "4a", 0, 0, 0]]}}, "measured": ["Measured at an unlisted temperature: a = 7.650 Å (Wyckoff, Crystal Structures, volume 1, 1963; COD 9009068). The relaxed volume is 0.6% larger."], "notes_on_the_results": {"notes": ["Relaxed Rb₂S: space group Fm-3m, 3 atoms in the primitive cell, 37.53 Å³ per atom, 2.99 g/cm³", "Neighbours: Rb has 4 S at 3.32 Å [RbS₄ tetrahedron]. S has 8 Rb at 3.32 Å [SRb₈ cube]. The shortest Rb–Rb distance is 3.83 Å.", "Formation energy: −1.116 eV per atom, from bcc Rb (space group Im-3m) and orthorhombic S₈ (space group Fddd).", "Magnetism: no moments.", "r²SCAN had relaxed the crystal to 39.09 Å³ per atom.", "Band gap (HSEsol): 2.93 eV, indirect, from X to Γ. The least direct gap is 3.37 eV, at Γ. On this structure r²SCAN's gap is 2.45 eV, and its least direct gap is 2.87 eV."]}, "run_times": {"this_calculation": ["r²SCAN single point, 3 runs (3 atoms): from 3 s (5×5×5 k-mesh, spin-polarised) to 3 s (4×4×4 k-mesh) on 4 vCPUs (AMD EPYC), summing to 9 s.", "r²SCAN relaxation, 2 runs (3 atoms): 3 s (5×5×5 k-mesh, 4 steps) and 4 s (7×7×7 k-mesh, 2 steps) on 4 vCPUs (AMD EPYC).", "HSEsol relaxation (3 atoms, 4×4×4 k-mesh, 4 steps): 16 s on 16 vCPUs (AMD EPYC).", "r²SCAN single point with band energies, 2 runs (3 atoms, 5×5×5 k-mesh): 3 s (bands at 30 k-points) and 3 s (bands at 5 k-points) on 4 vCPUs (AMD EPYC).", "HSEsol single point with band energies (3 atoms, 5×5×5 k-mesh, bands at 1 k-point): 7 s on 16 vCPUs (Intel Xeon).", "Together these used 7.6 vCPU-minutes."]}}